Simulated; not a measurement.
{"formula": "RbYMnTe3", "space_group": "Cmcm", "property": "magnetic ground state among collinear orders", "method": {"name": "r²SCAN+rVV10", "program": "dft", "known_error": "On insulators without a U in our tests, it told rightly whether a magnet has a net moment or is an antiferromagnet in 124 of 135, missed measured ordered moments by 0.4 μB on average, and gave an order to 9 of 22 that really have none. Its competing phases and elements may have used any of our builds. Put on one zero, their energies agreed within 0.13 meV per atom in nine of ten, but about one magnetic run in fifty ended in another state."}, "notes": ["The moments are spins alone, and a site's is that within a sphere whose radius is about 0.4 of its atom's shortest bond.", "The values with spin–orbit coupling rest on a further run, with no atom moved and the spins started along c. All the others leave it out.", "Without a U, the gap in r²SCAN+rVV10 of a compound with moments on an open d shell can be several times too narrow.", "With spin–orbit coupling a gap in r²SCAN+rVV10 is usually too narrow, so it needn't be nearer the real one than the gap without."], "caution": "Some of these results are doubtful; see the notes after them.", "values": {"magnetic_order": "antiferromagnetic", "kind_of_order_is_decided_in_this_method": true, "net_moment_μB_per_formula_unit": 0.0, "site_moments_μB": {"Mn": [4.25, -4.25]}, "with_spin_orbit": {"sizes_of_spin_moments_μB": {"Mn": 4.25}}, "without_it_on_the_same_k_points": {"sizes_of_spin_moments_μB": {"Mn": 4.25}}, "list_of_orders": [{"order": "the ground state's order (spins opposed in all of the Mn–Mn pairs at 4.44 Å, none at 5.97 Å and half at 8.27 Å)", "energy_meV_per_magnetic_atom": -59}, {"order": "spins opposed in all of the Mn–Mn pairs at 4.44 Å, half at 5.97 Å and half at 8.27 Å", "energy_meV_per_magnetic_atom": -49}, {"order": "spins opposed in none of the Mn–Mn pairs at 4.44 Å, all at 5.97 Å and none at 8.27 Å", "energy_meV_per_magnetic_atom": -38}, {"order": "spins opposed in all of the Mn–Mn pairs at 4.44 Å, all at 5.97 Å and half at 8.27 Å", "energy_meV_per_magnetic_atom": -38}, {"order": "parallel spins", "energy_meV_per_magnetic_atom": 0}]}, "structure": {"cell": {"a": 4.417, "b": 15.949, "c": 11.675}, "sites": [["Rb", "4c", 0, 0.2534, 0.25], ["Y", "4a", 0, 0, 0], ["Mn", "4c", 0, 0.5383, 0.25], ["Te", "4c", 0, 0.9353, 0.25], ["Te", "8f", 0, 0.3708, 0.5561]], "relaxed_in": "r²SCAN+rVV10", "starting_structure": "a calculated one, made by putting other elements into a structure from the Materials Project or the Crystallography Open Database and relaxing it with the learned potential PET-OMat"}, "ground_state": {"method": "r²SCAN+rVV10", "program": "dft", "energy_above_hull_meV_per_atom": 0}, "notes_on_the_results": {"notes": ["By their coarse meshes of k-points, the list's energies can be several meV off.", "Spins are opposed in all of the Mn–Mn pairs at 4.42 Å and in none at 5.96 Å. The spins form alternating (110) layers, 4.3 Å apart.", "This is the lowest state found from nine collinear starts. The list's distances and energies, per Mn, are from rougher runs with fewer k-points, on the structure relaxed from parallel spins. With the two compared states relaxed and with the full k-points, this state lies 61 meV per Mn below parallel spins. The list leaves out further states, from −37 up.", "The ground state's band edges weren't searched for again with spin–orbit coupling, so its gap with that may be too wide."]}}